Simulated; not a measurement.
{"formula": "Ba4Mn3O10", "space_group": "Cmce", "property": "infrared spectrum", "method": {"name": "r²SCAN+U (U = 1.7 eV on Mn), from the harmonic vibrations at Γ and the Born charges, with those charges from Berry phases, and with the electronic permittivity in HSE06", "program": "dft", "known_error": "In our tests of r²SCAN on 200 measured infrared and Raman lines of 41 crystals, half of the frequencies were within 1.6% and nine in ten within 7%, soft ones worst, but no intensity was compared with a measurement; none of those tests was on a magnet."}, "notes": ["In our tests HSE06's electronic permittivity was 5% below the measured one in MnO, and 7 to 25% below PBEsol+U's in four oxides.", "By symmetry, the optical modes are 14Ag + 10B1g + 9B2g + 15B3g, seen in Raman spectra alone; 16B1u + 15B2u + 10B3u, seen in infrared spectra alone; and 10Au, seen in neither.", "Only a few kinds of bond are examined in naming a mode's motion, so it may also stretch others.", "The lines are at their harmonic, transverse frequencies. Stability away from Γ wasn't calculated. Intensities are areas, averaged over directions and for a mole of the formula as it's written. A relative one has the largest as 100, and is null where symmetry forbids the line. Brackets give the direction of the field that is absorbed. Only the main shares of the kinetic energy are given.", "The remaining notes are on the crystal's structure and ground state.", "In our tests on oxides, the gap in r²SCAN with a U missed measured ones by 0.5 eV on average, and was about as often too wide as too narrow.", "r²SCAN+U can choose the wrong magnetic order, or give one to a crystal that really has none."], "caution": "The crystal's structure or ground state is in some doubt; see the notes after the results.", "structure": {"cell": {"a": 5.692, "b": 13.131, "c": 12.782}, "sites": [["Ba", "8f", 0, 0.0385, 0.3587], ["Ba", "8f", 0, 0.2442, 0.111], ["Mn", "4a", 0, 0, 0], ["Mn", "8f", 0, 0.1239, 0.8472], ["O", "8e", 0.25, 0.383, 0.25], ["O", "8f", 0, 0.0331, 0.1447], ["O", "8f", 0, 0.2384, 0.3535], ["O", "16g", 0.2193, 0.1027, 0.9619]], "relaxed_in": "r²SCAN+U (U = 1.7 eV on Mn)", "starting_structure": "a calculated one from the Materials Project"}, "values": {"infrared_active_lines": 41, "strongest_line_cm-1": 351, "its_intensity_km_per_mol": 2829, "total_intensity_km_per_mol": 16080, "highest_polar_longitudinal_frequency_cm-1": 752, "lines": [{"frequency_cm-1": 65, "symmetry": "B1u (∥ c)", "relative_intensity": 4, "raman_active": false, "kinetic_energy": "Ba 72%, O 17%"}, {"frequency_cm-1": 67, "symmetry": "Ag", "relative_intensity": null, "raman_active": true, "kinetic_energy": "Ba 84%"}, {"frequency_cm-1": 69, "symmetry": "B1u (∥ c)", "relative_intensity": 0, "raman_active": false, "kinetic_energy": "Ba 85%"}, {"frequency_cm-1": 69, "symmetry": "B2u (∥ b)", "relative_intensity": 0, "raman_active": false, "kinetic_energy": "Ba 98%"}, {"frequency_cm-1": 70, "symmetry": "B1g", "relative_intensity": null, "raman_active": true, "kinetic_energy": "Ba 66%, O 20%"}, {"frequency_cm-1": 72, "symmetry": "Au", "relative_intensity": null, "raman_active": false, "kinetic_energy": "Ba 85%"}, {"frequency_cm-1": 79, "symmetry": "Ag", "relative_intensity": null, "raman_active": true, "kinetic_energy": "Ba 93%"}, {"frequency_cm-1": 79, "symmetry": "B3g", "relative_intensity": null, "raman_active": true, "kinetic_energy": "Ba 99%"}, {"frequency_cm-1": 94, "symmetry": "B3g", "relative_intensity": null, "raman_active": true, "kinetic_energy": "Ba 97%"}, {"frequency_cm-1": 100, "symmetry": "B2g", "relative_intensity": null, "raman_active": true, "kinetic_energy": "Ba 96%"}, {"frequency_cm-1": 103, "symmetry": "B3u (∥ a)", "relative_intensity": 0, "raman_active": false, "kinetic_energy": "Ba 97%"}, {"frequency_cm-1": 108, "symmetry": "B2u (∥ b)", "relative_intensity": 0, "raman_active": false, "kinetic_energy": "Ba 98%"}, {"frequency_cm-1": 108, "symmetry": "B1u (∥ c)", "relative_intensity": 8, "raman_active": false, "kinetic_energy": "Ba 56%, O 24%, Mn 20%"}, {"frequency_cm-1": 111, "symmetry": "B3g", "relative_intensity": null, "raman_active": true, "kinetic_energy": "Ba 93%"}, {"frequency_cm-1": 114, "symmetry": "B1g", "relative_intensity": null, "raman_active": true, "kinetic_energy": "Ba 99%"}, {"frequency_cm-1": 115, "symmetry": "Au", "relative_intensity": null, "raman_active": false, "kinetic_energy": "Ba 94%"}, {"frequency_cm-1": 117, "symmetry": "Ag", "relative_intensity": null, "raman_active": true, "kinetic_energy": "Ba 98%"}, {"frequency_cm-1": 124, "symmetry": "B3g", "relative_intensity": null, "raman_active": true, "kinetic_energy": "Ba 98%"}, {"frequency_cm-1": 124, "symmetry": "B2g", "relative_intensity": null, "raman_active": true, "kinetic_energy": "Ba 96%"}, {"frequency_cm-1": 128, "symmetry": "B1u (∥ c)", "relative_intensity": 3, "raman_active": false, "kinetic_energy": "Ba 94%"}, {"frequency_cm-1": 133, "symmetry": "B2u (∥ b)", "relative_intensity": 0, "raman_active": false, "kinetic_energy": "Ba 77%"}, {"frequency_cm-1": 136, "symmetry": "B1g", "relative_intensity": null, "raman_active": true, "kinetic_energy": "O 53%, Ba 31%, Mn 16%"}, {"frequency_cm-1": 137, "symmetry": "Ag", "relative_intensity": null, "raman_active": true, "kinetic_energy": "Ba 83%"}, {"frequency_cm-1": 145, "symmetry": "B3u (∥ a)", "relative_intensity": 17, "raman_active": false, "kinetic_energy": "O 55%, Mn 23%, Ba 22%"}, {"frequency_cm-1": 151, "symmetry": "B2u (∥ b)", "relative_intensity": 15, "raman_active": false, "kinetic_energy": "O 49%, Ba 27%, Mn 25%"}, {"frequency_cm-1": 155, "symmetry": "B2u (∥ b)", "relative_intensity": 8, "raman_active": false, "kinetic_energy": "O 56%, Ba 28%, Mn 16%"}, {"frequency_cm-1": 160, "symmetry": "Ag", "relative_intensity": null, "raman_active": true, "kinetic_energy": "O 57%, Ba 34%"}, {"frequency_cm-1": 163, "symmetry": "B2g", "relative_intensity": null, "raman_active": true, "kinetic_energy": "O 91%"}, {"frequency_cm-1": 166, "symmetry": "B1u (∥ c)", "relative_intensity": 6, "raman_active": false, "kinetic_energy": "O 43%, Mn 30%, Ba 27%"}, {"frequency_cm-1": 175, "symmetry": "B3u (∥ a)", "relative_intensity": 12, "raman_active": false, "kinetic_energy": "O 64%, Mn 19%, Ba 17%"}, {"frequency_cm-1": 175, "symmetry": "Au", "relative_intensity": null, "raman_active": false, "kinetic_energy": "O 89%"}, {"frequency_cm-1": 180, "symmetry": "B1g", "relative_intensity": null, "raman_active": true, "kinetic_energy": "O 88%"}, {"frequency_cm-1": 187, "symmetry": "B3g", "relative_intensity": null, "raman_active": true, "kinetic_energy": "O 48%, Mn 44%"}, {"frequency_cm-1": 195, "symmetry": "B2u (∥ b)", "relative_intensity": 11, "raman_active": false, "kinetic_energy": "Mn 58%, O 38%"}, {"frequency_cm-1": 197, "symmetry": "Au", "relative_intensity": null, "raman_active": false, "kinetic_energy": "O 49%, Mn 32%, Ba 19%"}, {"frequency_cm-1": 215, "symmetry": "Ag", "relative_intensity": null, "raman_active": true, "kinetic_energy": "O 62%, Mn 32%"}, {"frequency_cm-1": 217, "symmetry": "B3g", "relative_intensity": null, "raman_active": true, "kinetic_energy": "O 77%, Mn 20%"}, {"frequency_cm-1": 229, "symmetry": "B3u (∥ a)", "relative_intensity": 2, "raman_active": false, "kinetic_energy": "O 69%, Mn 29%"}, {"frequency_cm-1": 242, "symmetry": "B1u (∥ c)", "relative_intensity": 1, "raman_active": false, "kinetic_energy": "O 58%, Mn 40%"}, {"frequency_cm-1": 248, "symmetry": "B2g", "relative_intensity": null, "raman_active": true, "kinetic_energy": "O 79%, Mn 20%"}, {"frequency_cm-1": 260, "symmetry": "B2g", "relative_intensity": null, "raman_active": true, "kinetic_energy": "O 93%"}, {"frequency_cm-1": 264, "symmetry": "B1g", "relative_intensity": null, "raman_active": true, "kinetic_energy": "O 97%"}, {"frequency_cm-1": 266, "symmetry": "B1u (∥ c)", "relative_intensity": 4, "raman_active": false, "kinetic_energy": "Mn 61%, O 38%"}, {"frequency_cm-1": 287, "symmetry": "Au", "relative_intensity": null, "raman_active": false, "kinetic_energy": "O 95%"}, {"frequency_cm-1": 288, "symmetry": "B3u (∥ a)", "relative_intensity": 4, "raman_active": false, "kinetic_energy": "O 88%"}, {"frequency_cm-1": 289, "symmetry": "B3g", "relative_intensity": null, "raman_active": true, "kinetic_energy": "O 53%, Mn 47%"}, {"frequency_cm-1": 294, "symmetry": "B1g", "relative_intensity": null, "raman_active": true, "kinetic_energy": "O 95%"}, {"frequency_cm-1": 295, "symmetry": "B2u (∥ b)", "relative_intensity": 0, "raman_active": false, "kinetic_energy": "Mn 68%, O 30%"}, {"frequency_cm-1": 295, "symmetry": "Ag", "relative_intensity": null, "raman_active": true, "kinetic_energy": "O 66%, Mn 34%"}, {"frequency_cm-1": 304, "symmetry": "B3u (∥ a)", "relative_intensity": 16, "raman_active": false, "kinetic_energy": "O 58%, Mn 42%"}, {"frequency_cm-1": 309, "symmetry": "Au", "relative_intensity": null, "raman_active": false, "kinetic_energy": "Mn 50%, O 50%"}, {"frequency_cm-1": 332, "symmetry": "B1u (∥ c)", "relative_intensity": 12, "raman_active": false, "kinetic_energy": "O 83%, Mn 17%"}, {"frequency_cm-1": 346, "symmetry": "B3g", "relative_intensity": null, "raman_active": true, "kinetic_energy": "O 84%, Mn 16%", "motion": "stretches Mn–O"}, {"frequency_cm-1": 347, "symmetry": "B2u (∥ b)", "relative_intensity": 4, "raman_active": false, "kinetic_energy": "O 79%, Mn 21%"}, {"frequency_cm-1": 350, "symmetry": "B1g", "relative_intensity": null, "raman_active": true, "kinetic_energy": "O 54%, Mn 46%", "motion": "stretches Mn–O"}, {"frequency_cm-1": 351, "symmetry": "Ag", "relative_intensity": null, "raman_active": true, "kinetic_energy": "O 68%, Mn 31%", "motion": "stretches Mn–O"}, {"frequency_cm-1": 351, "symmetry": "B1u (∥ c)", "relative_intensity": 100, "raman_active": false, "kinetic_energy": "O 59%, Mn 41%", "motion": "stretches Mn–O"}, {"frequency_cm-1": 361, "symmetry": "B2g", "relative_intensity": null, "raman_active": true, "kinetic_energy": "O 99%"}, {"frequency_cm-1": 371, "symmetry": "B3g", "relative_intensity": null, "raman_active": true, "kinetic_energy": "O 82%, Mn 18%"}, {"frequency_cm-1": 373, "symmetry": "Au", "relative_intensity": null, "raman_active": false, "kinetic_energy": "O 64%, Mn 36%"}, {"frequency_cm-1": 399, "symmetry": "B2u (∥ b)", "relative_intensity": 12, "raman_active": false, "kinetic_energy": "O 75%, Mn 25%", "motion": "stretches Mn–O"}, {"frequency_cm-1": 402, "symmetry": "B1u (∥ c)", "relative_intensity": 3, "raman_active": false, "kinetic_energy": "O 85%, Mn 15%"}, {"frequency_cm-1": 403, "symmetry": "Ag", "relative_intensity": null, "raman_active": true, "kinetic_energy": "O 65%, Mn 34%"}, {"frequency_cm-1": 406, "symmetry": "B3u (∥ a)", "relative_intensity": 10, "raman_active": false, "kinetic_energy": "O 86%"}, {"frequency_cm-1": 411, "symmetry": "B2g", "relative_intensity": null, "raman_active": true, "kinetic_energy": "Mn 59%, O 40%"}, {"frequency_cm-1": 411, "symmetry": "Au", "relative_intensity": null, "raman_active": false, "kinetic_energy": "O 87%"}, {"frequency_cm-1": 424, "symmetry": "B2u (∥ b)", "relative_intensity": 4, "raman_active": false, "kinetic_energy": "O 73%, Mn 27%"}, {"frequency_cm-1": 426, "symmetry": "B3u (∥ a)", "relative_intensity": 3, "raman_active": false, "kinetic_energy": "O 99%", "motion": "stretches Mn–O"}, {"frequency_cm-1": 431, "symmetry": "Au", "relative_intensity": null, "raman_active": false, "kinetic_energy": "O 97%", "motion": "stretches Mn–O"}, {"frequency_cm-1": 431, "symmetry": "B2g", "relative_intensity": null, "raman_active": true, "kinetic_energy": "O 100%"}, {"frequency_cm-1": 435, "symmetry": "B1g", "relative_intensity": null, "raman_active": true, "kinetic_energy": "O 100%"}, {"frequency_cm-1": 435, "symmetry": "B1u (∥ c)", "relative_intensity": 19, "raman_active": false, "kinetic_energy": "O 54%, Mn 46%"}, {"frequency_cm-1": 444, "symmetry": "B3g", "relative_intensity": null, "raman_active": true, "kinetic_energy": "O 94%"}, {"frequency_cm-1": 453, "symmetry": "Ag", "relative_intensity": null, "raman_active": true, "kinetic_energy": "O 92%"}, {"frequency_cm-1": 464, "symmetry": "B1u (∥ c)", "relative_intensity": 9, "raman_active": false, "kinetic_energy": "O 89%"}, {"frequency_cm-1": 464, "symmetry": "B2u (∥ b)", "relative_intensity": 9, "raman_active": false, "kinetic_energy": "O 61%, Mn 39%"}, {"frequency_cm-1": 488, "symmetry": "B3g", "relative_intensity": null, "raman_active": true, "kinetic_energy": "O 90%", "motion": "stretches Mn–O"}, {"frequency_cm-1": 511, "symmetry": "B2u (∥ b)", "relative_intensity": 54, "raman_active": false, "kinetic_energy": "O 75%, Mn 25%", "motion": "stretches Mn–O"}, {"frequency_cm-1": 518, "symmetry": "Ag", "relative_intensity": null, "raman_active": true, "kinetic_energy": "O 87%", "motion": "stretches Mn–O"}, {"frequency_cm-1": 525, "symmetry": "B1u (∥ c)", "relative_intensity": 36, "raman_active": false, "kinetic_energy": "O 69%, Mn 31%", "motion": "stretches Mn–O"}, {"frequency_cm-1": 528, "symmetry": "B1g", "relative_intensity": null, "raman_active": true, "kinetic_energy": "O 95%", "motion": "stretches Mn–O"}, {"frequency_cm-1": 534, "symmetry": "B2g", "relative_intensity": null, "raman_active": true, "kinetic_energy": "O 92%", "motion": "stretches Mn–O"}, {"frequency_cm-1": 543, "symmetry": "Ag", "relative_intensity": null, "raman_active": true, "kinetic_energy": "O 86%", "motion": "stretches Mn–O"}, {"frequency_cm-1": 548, "symmetry": "B3u (∥ a)", "relative_intensity": 74, "raman_active": false, "kinetic_energy": "O 63%, Mn 37%", "motion": "stretches Mn–O"}, {"frequency_cm-1": 554, "symmetry": "B3g", "relative_intensity": null, "raman_active": true, "kinetic_energy": "O 87%", "motion": "stretches Mn–O"}, {"frequency_cm-1": 558, "symmetry": "Au", "relative_intensity": null, "raman_active": false, "kinetic_energy": "O 61%, Mn 39%", "motion": "stretches Mn–O"}, {"frequency_cm-1": 577, "symmetry": "B3u (∥ a)", "relative_intensity": 35, "raman_active": false, "kinetic_energy": "O 98%", "motion": "stretches Mn–O"}, {"frequency_cm-1": 578, "symmetry": "B1g", "relative_intensity": null, "raman_active": true, "kinetic_energy": "O 98%", "motion": "stretches Mn–O"}, {"frequency_cm-1": 591, "symmetry": "B1u (∥ c)", "relative_intensity": 2, "raman_active": false, "kinetic_energy": "O 78%, Mn 21%", "motion": "stretches Mn–O"}, {"frequency_cm-1": 594, "symmetry": "B2u (∥ b)", "relative_intensity": 4, "raman_active": false, "kinetic_energy": "O 76%, Mn 24%", "motion": "stretches Mn–O"}, {"frequency_cm-1": 602, "symmetry": "B1u (∥ c)", "relative_intensity": 8, "raman_active": false, "kinetic_energy": "O 82%, Mn 18%", "motion": "stretches Mn–O"}, {"frequency_cm-1": 604, "symmetry": "Ag", "relative_intensity": null, "raman_active": true, "kinetic_energy": "O 92%", "motion": "stretches Mn–O"}, {"frequency_cm-1": 604, "symmetry": "B3g", "relative_intensity": null, "raman_active": true, "kinetic_energy": "O 86%", "motion": "stretches Mn–O"}, {"frequency_cm-1": 606, "symmetry": "B2u (∥ b)", "relative_intensity": 38, "raman_active": false, "kinetic_energy": "O 85%, Mn 15%", "motion": "stretches Mn–O"}, {"frequency_cm-1": 635, "symmetry": "B2u (∥ b)", "relative_intensity": 10, "raman_active": false, "kinetic_energy": "O 71%, Mn 29%", "motion": "stretches Mn–O"}, {"frequency_cm-1": 641, "symmetry": "B3g", "relative_intensity": null, "raman_active": true, "kinetic_energy": "O 96%", "motion": "stretches Mn–O"}, {"frequency_cm-1": 661, "symmetry": "Ag", "relative_intensity": null, "raman_active": true, "kinetic_energy": "O 95%", "motion": "stretches Mn–O"}, {"frequency_cm-1": 721, "symmetry": "B1u (∥ c)", "relative_intensity": 13, "raman_active": false, "kinetic_energy": "O 92%", "motion": "stretches Mn–O"}, {"frequency_cm-1": 744, "symmetry": "B3g", "relative_intensity": null, "raman_active": true, "kinetic_energy": "O 94%", "motion": "stretches Mn–O"}]}, "ground_state": {"method": "r²SCAN+U", "program": "dft", "energy_above_hull_meV_per_atom": 0, "magnetic_order": "antiferromagnetic"}, "notes_on_the_results": {"notes": ["The Born charges, as means over directions and each element's atoms, are 2.93 for Ba, 4.01 for Mn and −2.37 for O. A line's dipole needn't follow from the mean Born charges, since their principal values run from 2.11 to 3.67 for Ba, from 2.02 to 5.80 for Mn and from −5.37 to −1.25 for O.", "The remaining notes are on the crystal's structure and ground state.", "In rougher runs, whose k-points may differ, another magnetic order has nearly the lowest one's energy, and a gap in r²SCAN+U that is about 0.3 eV narrower."]}, "run_times": {"this_property": ["r²SCAN+U finite-difference Γ-point phonons with their ground state (34 atoms, 40 k-points, spin-polarised): 68 min on 16 vCPUs (AMD EPYC).", "r²SCAN+U single point with Berry-phase polarisation, 32 runs (34 atoms, 75 k-points, spin-polarised): 3.5 to 8.0 min each on 16 vCPUs (AMD EPYC), summing to 2.9 h.", "HSE06 single point (34 atoms, 12 k-points, spin-polarised): 72 s on 16 vCPUs (AMD EPYC).", "HSE06 DFPT permittivity and Born charges with their ground state (34 atoms, 12 k-points, spin-polarised): 31 min on 32 vCPUs (AMD EPYC).", "Together these used 82 vCPU-hours."]}}